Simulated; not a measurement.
{"title": "A matched pair for the selective deposition of Mo: MoCl₅, with Si(nPr)(OMe)₃ as the inhibitor, on Pt(111) and on SiO₂", "precursor": "MoCl₅ [molybdenum pentachloride]", "inhibitor": "Si(nPr)(OMe)₃ [trimethoxy(propyl)silane]", "co-reactant": "H₂ [hydrogen]", "series": ["Selective deposition: MoCl₅ [molybdenum pentachloride], after Si(nPr)(OMe)₃ [trimethoxy(propyl)silane], on two surfaces. The first is each member in turn, and the second is amorphous SiO₂ with 4.1 OH per nm²", "Selective deposition: MoCl₅ [molybdenum pentachloride], after each inhibitor, on two surfaces. The first is bare Pt(111), and the second is amorphous SiO₂ with 4.1 OH per nm²"], "method": "Plane-wave PAW DFT, on periodic slabs. Learned potentials quenched any glass and proposed the poses and paths, and r²SCAN+rVV10 refined the lowest, so it gives the structures, bond lengths and charges. The other functionals' energies are single points on those structures, with hybrids only where the slab has a gap. A lower pose or path may exist, and only a few sorts of first reaction were searched. On a layer those were up to three sorts at what is left of the surface, and one attack on the inhibitor.", "known_errors": "Such calculations failed our test of whether they predict a measured selectivity. A kinetic rule, which we fixed beforehand, turned their energies into a call of growth on one surface, on the other, or with no selectivity. It was right for 22 of 50 published cases (44%), where always saying “no selectivity” is right for 25. Of the 25 selective cases it got 6 and had 3 backwards, and it called 9 of the other 25 selective. Where all the functionals agreed it was right for 19 of 38. On 24 further cases it got 11, as does that same guess. This tests the slabs, the energies and that rule together, and says nothing of any one energy's accuracy. The simpler comparisons of rates that are given here weren't tested themselves, and neither they nor the methods' agreement should be read as a forecast of whether or where a film grows. Each surface is one small, ideal patch, which is taken to stay as it is. A rate is that of the most reactive site that was found, however scarce, so a face with few such sites can seem as reactive as one with many. Steps, grain boundaries, dirt, later reactions, the precursor's decomposition in the gas and the growth of nuclei are left out, so a ratio of first steps' rates isn't a film's selectivity. This method's transition states missed our check against measurements: r²SCAN+rVV10 put 18 of 19, mostly of small molecules on silicon and metals, lower against the gas than experiments do, and was off by 0.38 eV on average (76% of their mean size, or 3.7 decades in a rate at 250 °C), and rev-vdW-DF2 by 0.30 eV (59%). A second check judged r²SCAN+rVV10's mean errors by pass marks that we fixed beforehand. Its measurements are mostly of small molecules, and its desorptions mostly of weakly bound ones, near 200 K. The 55 free-energy barriers to desorption from metals were 22% off, mostly too high, which passes, but is no better than guessing one value for all (rev-vdW-DF2 was 30% off, mostly too low, and misses). Without Au and Ag r²SCAN+rVV10's error is 32%, which would miss. The 31 on bare oxides and graphite were 18% off, which passes (rev-vdW-DF2 was 29% off, and misses). The 20 prefactors of desorption were 1.5 decades off, mostly too high, which only just passes, but is no better than guessing one value for all. The 16 free-energy barriers to a first reaction on metals were 26% off, mostly too low, which misses (rev-vdW-DF2 was 26% off, mostly too low, and misses). The 14 free-energy barriers to a layer's decomposition on metals were 51% off, mostly too high, which misses, and is no better than guessing one value for all (rev-vdW-DF2 was 50% off, and misses). The worst was four times too high, in a perfect layer that left its fragments no free site, and 3 more layers gave no value. The 10 chances that a precursor reacts at a collision were 4.2 decades off, too high in 8, which misses, and is no better than guessing one value for all (rev-vdW-DF2 was 4.0 decades off, too high in 8, and misses). About half of those references are our estimates from the dose that saturates a face, whereas the calculation is for its best site. The 12 chances that H₂ or CH₄ reacts at a collision with a metal were 1.6 decades off, too high in 12, which passes (rev-vdW-DF2 was 1.0 decades off, too high in 10, and passes). The 43 full layers' densities were 27% off, which misses. On metals the outcome was right for 42 of 43 molecules that react on heating, and 18 of 27 that leave whole, which misses. Another 5 of its slowest cases hadn't ended. No rate was checked for a precursor of Mo, Ru or Hf, on a native oxide, or for any precursor on a layer. The SiO₂ slab isn't in its lowest form. The values here count from the slab as it was prepared, unless they say otherwise.", "definitions": "Energies are electronic ones, in eV, with no zero-point term. A binding energy, a top and a reaction energy count from the surface and the molecule apart, and are negative where they lie lower. A reaction's top is its highest saddle, or what stands in for one, and its products may lie higher still. Its barrier is that top above the whole molecule's bound state, as it's given. No barrier was searched between that state and the gas or a path's start, so the desorption barrier is taken as the binding's size. A reaction's values are those of the site where its path was followed, and its product may lie lower at another. A table of the fastest reaction's rates takes each method's own fastest at each temperature. But on a layer each reaction's way in from the gas was followed too, and gives the top where it's the harder step. A layer's loss counts from the intact layer, with any co-reactant apart. It's that of one of the better-held molecules, so a weaker one may go sooner, and the last ones later. A method that has no value for it is given r²SCAN+rVV10's in the fates. Those and the uptakes are a freshly dosed layer's, before any co-reactant. A star marks what is bound to the surface, and ·H a molecule or ligand that has taken up a hydrogen.", "rates": {"about": "Rates are by transition-state theory, from each named method's energies on r²SCAN+rVV10's structures, with a value for each temperature. The spread is the range of the methods' logarithms. rev-vdW-DF2 and optB88-vdW are close kin, so their agreement shows little. Gases are ideal, with their translation, rigid rotation, symmetry number and spin. Calculated vibrations are r²SCAN+rVV10's harmonic ones, of the whole molecule and of the surface's light atoms that it engages. A small imaginary one counts as real, and any under 50 cm⁻¹ is raised to that. Vibrations from the clean face are r²SCAN+rVV10's harmonic ones for the same sort of state without the inhibitor, so they leave out any entropy that crowding takes. Estimated vibrations come from a rule of ours, which turns a gas's rigid motions into soft vibrations and is fitted to calculated ones, so their prefactors are only typical ones. On 919 calculated states, most of them outside that fit, it misses the free energy's thermal part by 12% on average (about 13-fold in a rate at 280 °C), and by far more with bulky ligands, so it's shifted to match a like calculated state where there is one. Every site is taken to cover 0.2 nm², to match the calculated one, to ignore its neighbours and to trap each molecule that strikes it while it's empty. Desorption follows from that by detailed balance. “At once” marks a constant over kT/h, about 10¹³ s⁻¹, where this theory fails and no spread is given. A reaction's rate is how fast an unreacted site is converted for good, if that were its only reaction. A product can fall back until its by-product leaves, or until a further step uses it up, which is assumed to take a second. Only the time that a site spends unreacted is counted, unless a reaction's note says otherwise, so a rate can exceed that step's. A layer's group that leaves as a molecule counts as lost only once it's in the gas. An H atom that splits off an arriving molecule on a metal is assumed not to return. The rate includes the wait for a molecule, so it can't exceed the collisions, and methods that all reach that limit may still differ on the barrier. Tunnelling, other conformers and a weakly bound molecule's free gliding are left out, so the spread isn't the whole error. These are single steps on an ideal face, and not rates of growth.", "celsius": [250, 400, 550], "pressures_Pa": {"precursor": 10, "inhibitor": 100, "co-reactant": 100}}, "surfaces": {"Pt(111)": {"is": "bare Pt(111)", "work_function_eV": {"r²SCAN+rVV10": 5.82}}, "SiO₂": {"is": "amorphous SiO₂ with 4.1 OH per nm²", "note": "This is one patch of 1.5 nm² of one glass, whose sites differ from each other and from other patches'. It has strained small rings, and hollows about 5 Å deep.", "slab's_band_edges_from_the_vacuum_eV": {"r²SCAN+rVV10": {"highest_filled": -8.15, "lowest_empty": -1.93}, "HSE06-D3(BJ)": {"highest_filled": -9.09, "lowest_empty": -1.75}}}}, "precursor_on_the_clean_surfaces": {"Pt(111)": {"cell": "1.07 nm², 64 atoms before the gas, 3×3 k-points and 570 eV", "doubts": ["Some of these results are doubtful; see the notes after them."], "whole_molecule": {"held_by": "2 bonds between its Mo and the face's Pt and 4 bonds between its Cl and the face's Pt", "shortest_distances_Å": {"its Mo to the face's Pt": 2.5, "its Cl to the face's Pt": 2.38}, "its_most_stretched_bond": "Mo–Cl, by 17%", "bader_charge_of_the_bound_molecule_e": -0.37, "binding_energy_eV": {"r²SCAN+rVV10": -3.28, "rev-vdW-DF2": -2.52, "optB88-vdW": -2.5, "spread": "0.78 eV (24%)"}, "vibrations": "calculated", "desorption": {"log10_prefactor_per_second_at_400_C": 17.8, "log10_rate_constant_per_second": {"r²SCAN+rVV10": [-12.5, -5.7, -1.4], "rev-vdW-DF2": [-5.1, 0.0, 3.2], "optB88-vdW": [-4.9, 0.2, 3.4], "spread": [7.6, 5.9, 4.8]}}}, "fastest_reaction_by_r²SCAN+rVV10_at_400_C": {"equation": "MoCl₅ → MoCl₄* + Cl*", "doubts": ["Some of these results are doubtful; see the notes after them."], "sort": "scission of its Mo–Cl bond", "lengths_at_its_top_Å": {"Mo–Cl, parting": 3.59}, "bader_charge_of_the_gas's_atoms_at_its_end_e": -0.41, "reaction_energy_eV": {"r²SCAN+rVV10": -3.42, "rev-vdW-DF2": -2.58, "optB88-vdW": -2.5, "spread": "0.92 eV (27%)"}, "vibrations": "calculated", "log10_prefactor_per_second_at_400_C": 12.9, "notes_on_the_results": {"doubts": ["By r²SCAN+rVV10 at 400 °C its product mostly falls back, so its rate rests on the assumed further step, and would be higher if that is quicker, as when its parts move apart on the metal or one of them desorbs."]}}, "notes_on_the_results": {"doubts": ["In r²SCAN+rVV10 the sizes of the face's moments grow by 4 μB in all under the bound molecule, and the binding includes that change.", "The program warned of the electronic state or energy of the bound molecule (unconfirmed state)."]}}, "SiO₂": {"whole_molecule": {"held_by": "1 bond between its Mo and the face's O and 1 hydrogen bond between its Cl and the face's H", "shortest_distances_Å": {"its Mo to the face's O": 2.28, "its Cl to the face's H": 2.11}, "bader_charge_of_the_bound_molecule_e": -0.04, "binding_energy_eV": {"r²SCAN+rVV10": -1.08, "rev-vdW-DF2": -0.9, "optB88-vdW": -1.18, "HSE06-D3(BJ)": -1.15, "spread": "0.28 eV (26%)"}, "vibrations": "calculated", "desorption": {"log10_prefactor_per_second_at_400_C": 17.6, "log10_rate_constant_per_second": {"r²SCAN+rVV10": [8.3, 10.4, 11.7], "rev-vdW-DF2": [10.0, 11.7, 12.8], "optB88-vdW": [7.4, 9.7, 11.1], "HSE06-D3(BJ)": [7.6, 9.9, 11.3], "spread": [2.6, 2.0, 1.7]}}}, "fastest_reaction_by_r²SCAN+rVV10_at_400_C": {"equation": "O–H* + MoCl₅ → O–MoCl₄* + HCl", "doubts": ["Some of these results are doubtful; see the notes after them."], "sort": "exchange of its Cl with the face's O–H", "lengths_at_its_top_Å": {"O–H, parting": 1.83, "H–Cl, forming": 1.31, "Mo–O, forming": 1.96}, "reaction_energy_with_the_by_product_in_the_gas_eV": {"r²SCAN+rVV10": -0.2, "rev-vdW-DF2": -0.15, "optB88-vdW": -0.4, "HSE06-D3(BJ)": -0.35, "spread": "0.25 eV (125%)"}, "the_same_with_the_product_settled_to_a_lower_form_which_the_rates_do_not_use_eV": {"r²SCAN+rVV10": -0.67, "rev-vdW-DF2": -0.5, "optB88-vdW": -0.65, "HSE06-D3(BJ)": -0.72, "spread": "0.22 eV (33%)"}, "desorption_barrier_of_the_by_product_eV": {"r²SCAN+rVV10": 0.34, "rev-vdW-DF2": 0.31, "optB88-vdW": 0.4, "HSE06-D3(BJ)": 0.37, "spread": "0.09 eV (26%)"}, "vibrations": "calculated", "log10_prefactor_per_second_at_400_C": 13.3, "notes_on_the_results": {"doubts": ["Another proposed path, which might be lower, came to nothing in DFT."]}}, "other_reactions": [{"equation": "MoCl₅ → MoCl₄* + Cl*", "no_result": "DFT followed it, but its top, its product or its rate was unsound, so its values are left out. As calculated it wasn't clearly faster than those that are given, though it might be."}]}}, "inhibitor_on_the_clean_surfaces": {"Pt(111)": {"cell": "1.07 nm², 64 atoms before the gas, 3×3 k-points and 570 eV", "doubts": ["Some of these results are doubtful; see the notes after them."], "whole_molecule": {"held_by": "no bond or hydrogen bond, going by distances", "shortest_distances_Å": {"its O to the face's Pt": 2.37}, "bader_charge_of_the_bound_molecule_e": 0.09, "binding_energy_eV": {"r²SCAN+rVV10": -1.49, "rev-vdW-DF2": -1.08, "optB88-vdW": -1.28, "spread": "0.41 eV (28%)"}, "vibrations": "calculated", "desorption": {"log10_prefactor_per_second_at_400_C": 19.4, "log10_rate_constant_per_second": {"r²SCAN+rVV10": [6.0, 9.0, 10.9], "rev-vdW-DF2": [9.9, 12.1, "at once"], "optB88-vdW": [8.0, 10.6, 12.2], "spread": [3.9, 3.1, null]}}}, "fastest_reaction_by_r²SCAN+rVV10_at_400_C": {"equation": "Si(nPr)(OMe)₃ → C₆H₁₅O₃Si* + H*, by C–H scission", "doubts": ["Some of these results are doubtful; see the notes after them."], "sort": "scission of one of its C–H bonds", "lengths_at_its_top_Å": {"C–H, parting": 1.43}, "bader_charge_of_the_gas's_atoms_at_its_end_e": -0.03, "reaction_energy_eV": {"r²SCAN+rVV10": -1.65, "rev-vdW-DF2": -1.1, "optB88-vdW": -1.18, "spread": "0.55 eV (33%)"}, "vibrations": "calculated and estimated", "log10_prefactor_per_second_at_400_C": 12.8, "notes_on_the_results": {"doubts": ["By r²SCAN+rVV10 at 400 °C its H could return within a second, so its rate holds only if that H is carried off.", "Its reaction energy is that of a lower form of the product, to which no way was calculated."]}}, "other_reactions": [{"equation": "Si(nPr)(OMe)₃ → Si(nPr)(OMe)₂* + OMe*", "r²SCAN+rVV10": {"reaction_energy_eV": -0.86}, "notes_on_the_results": {"doubts": ["At 400 °C its product mostly falls back."]}}], "notes_on_the_results": {"doubts": ["The program warned of the electronic state or energy of the bound molecule (unconfirmed nonmagnetic state)."]}}, "SiO₂": {"whole_molecule": {"held_by": "2 hydrogen bonds between its O and the face's H", "shortest_distances_Å": {"its O to the face's H": 1.68}, "bader_charge_of_the_bound_molecule_e": 0.07, "binding_energy_eV": {"r²SCAN+rVV10": -1.42, "rev-vdW-DF2": -1.36, "optB88-vdW": -1.7, "HSE06-D3(BJ)": -1.54, "ωB97M-V": -1.47, "spread": "0.34 eV (24%)"}, "vibrations": "calculated", "desorption": {"log10_prefactor_per_second_at_400_C": 20.3, "log10_rate_constant_per_second": {"r²SCAN+rVV10": [7.8, 10.6, 12.4], "rev-vdW-DF2": [8.5, 11.1, 12.8], "optB88-vdW": [5.2, 8.5, 10.7], "HSE06-D3(BJ)": [6.7, 9.7, 11.6], "ωB97M-V": [7.4, 10.3, 12.1], "spread": [3.3, 2.6, 2.1]}}}, "fastest_reaction_by_r²SCAN+rVV10_at_400_C": {"equation": "O–H* + Si(nPr)(OMe)₃ → O–Si(nPr)(OMe)₂* + MeOH", "sort": "exchange of its OMe with the face's O–H", "lengths_at_its_top_Å": {"O–H, parting": 1.36, "Si–O, parting": 1.78, "H–O, forming": 1.08, "Si–O, forming": 2.09}, "reaction_energy_with_the_by_product_in_the_gas_eV": {"r²SCAN+rVV10": -0.9, "rev-vdW-DF2": -0.85, "optB88-vdW": -1.02, "HSE06-D3(BJ)": -1.0, "ωB97M-V": -0.91, "spread": "0.17 eV (19%)"}, "desorption_barrier_of_the_by_product_eV": {"r²SCAN+rVV10": 0.4, "optB88-vdW": 0.43, "HSE06-D3(BJ)": 0.33, "ωB97M-V": 0.39}, "vibrations": "calculated", "log10_prefactor_per_second_at_400_C": 12.0}}}, "inhibitor_layers": {"Pt(111)": {"form": "a layer of SiC₆H₁₅O₃ from Si(nPr)(OMe)₃, held by C–Pt bonds (Si(nPr)(OMe)₃ → SiC₆H₁₅O₃* + ½ H₂)", "molecules_in_the_cell": 3, "molecules_per_nm2": 1.8, "height_Å": 6.5, "bonds_to_the_face": {"C–Pt": {"for_each_molecule": 1.0, "mean_Å": 2.09}}, "share_of_the_face_hidden_from_above": 0.89, "widest_opening_from_above_Å": 1.7, "widest_opening_with_one_missing_Å": 5.9, "energy_of_adding_the_first_eV": {"r²SCAN+rVV10": -1.28, "rev-vdW-DF2": -0.84, "optB88-vdW": -0.96, "spread": "0.44 eV (34%)"}, "loss_by_heat": {"equation": "C₆H₁₅O₃Si* → C₆H₁₄O₃Si + H*", "doubts": ["Some of these results are doubtful; see the notes after them."], "reaction_energy_with_the_by_product_in_the_gas_eV": {"r²SCAN+rVV10": 2.05, "rev-vdW-DF2": 1.7, "optB88-vdW": 1.99, "spread": "0.35 eV (17%)"}, "vibrations": "calculated", "log10_rate_per_molecule_per_second": {"r²SCAN+rVV10": [2.7, 6.7, 9.0], "rev-vdW-DF2": [6.2, 8.8, 9.8], "optB88-vdW": [3.5, 7.4, 9.5], "spread": [3.5, 2.1, 0.8]}, "notes_on_the_results": {"doubts": ["The layer is crowded, in that its weakest molecule gains 0.3 eV less than a lone one in r²SCAN+rVV10. Any one molecule's loss can relieve that, so a fast loss may only thin the layer."]}}, "loss_by_H₂": {"equation": "C₆H₁₅O₃Si* + H₂ → Si(nPr)(OMe)₃ + H*", "doubts": ["Some of these results are doubtful; see the notes after them."], "reaction_energy_with_the_by_product_in_the_gas_eV": {"r²SCAN+rVV10": 0.48, "rev-vdW-DF2": 0.29, "optB88-vdW": 0.65, "spread": "0.36 eV (75%)"}, "vibrations": "calculated", "log10_rate_per_molecule_per_second": {"r²SCAN+rVV10": [2.7, 3.1, 3.4], "rev-vdW-DF2": [1.9, 2.4, 2.8], "optB88-vdW": [1.4, 2.1, 2.5], "spread": [1.3, 1.0, 0.9]}, "notes_on_the_results": {"doubts": ["Its saddle is very loose, or another motion's.", "The layer is crowded, in that its weakest molecule gains 0.3 eV less than a lone one in r²SCAN+rVV10. Any one molecule's loss can relieve that, so a fast loss may only thin the layer."]}}}, "SiO₂": {"form": "a layer of SiC₅H₁₃O₂ from Si(nPr)(OMe)₃, held by Si–O bonds, in place of some of the face's H (Si(nPr)(OMe)₃ + H* → SiC₅H₁₃O₂* + CH₄O)", "molecules_in_the_cell": 4, "molecules_per_nm2": 2.8, "height_Å": 4.7, "bonds_to_the_face": {"Si–O": {"for_each_molecule": 1.0, "mean_Å": 1.64}}, "hydrogen_bonds": {"the face's O–H to its O": {"for_each_molecule": 0.2, "mean_Å": 1.66}}, "share_of_the_face_hidden_from_above": 0.97, "widest_opening_from_above_Å": 0.7, "widest_opening_with_one_missing_Å": 4.2, "face's_protons_left_in_the_cell": {"O–H": 2}, "energy_of_adding_the_first_eV": {"r²SCAN+rVV10": -0.97, "rev-vdW-DF2": -0.94, "optB88-vdW": -1.12, "HSE06-D3(BJ)": -1.1, "ωB97M-V": -1.0, "spread": "0.18 eV (19%)"}, "loss_by_heat": {"equation": "C₅H₁₃O₂Si* + H* → C₃H₈ + C₂H₆O₂Si*", "doubts": ["The step C₅H₁₃O₂Si* + H* → C₃H₈ + C₂H₆O₂Si* uses up a cell's 2 remaining acidic H, so by itself it can take at most 2 of its 4 molecules, and only thins the layer.", "Some of these results are doubtful; see the notes after them."], "reaction_energy_with_the_by_product_in_the_gas_eV": {"r²SCAN+rVV10": -0.63, "rev-vdW-DF2": -0.66, "optB88-vdW": -0.49, "HSE06-D3(BJ)": -0.66, "ωB97M-V": -0.55, "spread": "0.17 eV (27%)"}, "vibrations": "calculated", "log10_rate_per_molecule_per_second": {"r²SCAN+rVV10": [-11.5, -6.1, -2.7], "rev-vdW-DF2": [-10.9, -5.7, -2.3], "optB88-vdW": [-11.9, -6.5, -3.0], "HSE06-D3(BJ)": [-12.1, -6.6, -3.1], "ωB97M-V": [-13.3, -7.5, -3.8], "spread": [2.4, 1.8, 1.5]}, "notes_on_the_results": {"doubts": ["A stretch of its way has no located saddle, and a higher one may lie there.", "The step C₅H₁₃O₃Si* + H* → C₅H₁₄O₃Si uses up a cell's 2 remaining acidic H, so by itself it can take at most 2 of its 4 molecules, and only thins the layer.", "The layer is crowded, in that its weakest molecule gains 0.3 eV less than a lone one in r²SCAN+rVV10. Any one molecule's loss can relieve that, so a fast loss may only thin the layer."]}}, "loss_by_H₂": {"equation": "C₅H₁₃O₂Si* + H₂ → C₅H₁₄O₂Si + H*", "doubts": ["Some of these results are doubtful; see the notes after them."], "reaction_energy_with_the_by_product_in_the_gas_eV": {"r²SCAN+rVV10": 2.1, "rev-vdW-DF2": 1.87, "optB88-vdW": 2.33, "HSE06-D3(BJ)": 1.99, "ωB97M-V": 2.19, "spread": "0.46 eV (22%)"}, "vibrations": "calculated", "log10_rate_per_molecule_per_second": {"r²SCAN+rVV10": [-22.1, -16.5, -12.9], "rev-vdW-DF2": [-21.6, -16.1, -12.6], "optB88-vdW": [-22.2, -16.6, -13.0], "HSE06-D3(BJ)": [-22.1, -16.5, -12.9], "ωB97M-V": [-22.9, -17.1, -13.5], "spread": [1.3, 1.0, 0.9]}, "notes_on_the_results": {"doubts": ["This is of H₂'s binding. No bound state of the whole molecule was found.", "The layer is crowded, in that its weakest molecule gains 0.3 eV less than a lone one in r²SCAN+rVV10. Any one molecule's loss can relieve that, so a fast loss may only thin the layer."]}}, "notes_on_the_results": {"doubts": ["By r²SCAN+rVV10 this form wouldn't be taken up in 100 s at 100 Pa and then stay for a second, between 100 and 300 °C, so the layer may not form."]}}}, "precursor_on_a_full_layer": {"Pt(111)": {"note": "These take the layer as given, though r²SCAN+rVV10 doesn't show it to stay at 250 or 400 or 550 °C.", "cell": "1.67 nm², with 175 atoms in the slab and its layer, 2×2 k-points and a cutoff of 570 eV", "doubts": ["Some of these results are doubtful; see the notes after them."], "not_searched": ["No further reaction was searched, since in the learned potential the precursor reacts freely with the face itself."], "whole_molecule": {"held_by": "the charge that it has traded with the surface, with no bond or hydrogen bond, going by distances", "shortest_distances_Å": {"its Cl to an inhibitor's H": 2.72}, "height_of_its_Mo_above_the_undisturbed_layer's_highest_heavy_atom_Å": 1.2, "bader_charge_of_the_bound_molecule_e": -0.74, "binding_energy_eV": {"r²SCAN+rVV10": -1.53, "rev-vdW-DF2": -1.12, "optB88-vdW": -1.35, "spread": "0.41 eV (27%)"}, "vibrations": "estimated", "desorption": {"log10_prefactor_per_second_at_400_C": 16.8, "log10_rate_constant_per_second": {"r²SCAN+rVV10": [3.4, 6.5, 8.3], "rev-vdW-DF2": [7.4, 9.6, 10.9], "optB88-vdW": [5.2, 7.8, 9.5], "spread": [4.0, 3.1, 2.6]}}}, "notes_on_the_results": {"doubts": ["The whole precursor binds more strongly once it has entered between the inhibitors, which is listed as a reaction.", "The bound precursor is partly or wholly an ion, with no bond to the face or the layer. Such ions repel, so this binding holds only for about one to a cell, and doesn't show that they would fill the sites. No hybrid checked that transfer of charge, which semilocal functionals tend to overstate."]}}, "SiO₂": {"note": "These take the layer as given, though r²SCAN+rVV10 doesn't show it to stay at 250 or 400 or 550 °C.", "not_searched": ["The clean face's reaction MoCl₅ → MoCl₄* + Cl* wasn't searched here."], "whole_molecule": {"held_by": "no bond or hydrogen bond, going by distances", "shortest_distances_Å": {"its Cl to an inhibitor's H": 2.76}, "height_of_its_Mo_above_the_undisturbed_layer's_highest_heavy_atom_Å": 1.6, "bader_charge_of_the_bound_molecule_e": -0.02, "binding_energy_eV": {"r²SCAN+rVV10": -0.54, "rev-vdW-DF2": -0.48, "optB88-vdW": -0.68, "HSE06-D3(BJ)": -0.62, "spread": "0.20 eV (37%)"}, "vibrations": "estimated", "desorption": {"log10_rate_constant_per_second": {"r²SCAN+rVV10": [12.7, "at once", "at once"], "rev-vdW-DF2": ["at once", "at once", "at once"], "optB88-vdW": [11.4, 12.6, "at once"], "HSE06-D3(BJ)": [11.9, 13.0, "at once"]}}}, "other_reactions": [{"equation": "O–H* + MoCl₅ → O–MoCl₄* + HCl", "doubts": ["Its way in between the inhibitors wasn't followed all the way from the gas, and may have a higher point."], "r²SCAN+rVV10": {"reaction_energy_with_the_by_product_in_the_gas_eV": 1.54}, "notes_on_the_results": {"doubts": ["In DFT its products didn't keep the equation's bonds while they lay together on the surface, so only their energy apart is given."]}}]}}, "precursor_on_a_layer_with_one_molecule_missing": {"Pt(111)": {"note": "These take the layer as given, though r²SCAN+rVV10 doesn't show it to stay at 250 or 400 or 550 °C.", "cell": "1.67 nm², with 150 atoms in the slab and its layer, 2×2 k-points and a cutoff of 570 eV", "not_searched": ["No further reaction was searched, since in the learned potential the precursor reacts freely with the face itself."], "whole_molecule": {"held_by": "bonding of its Mo to the face's Pt and bonding of its Cl to the face's Pt", "shortest_distances_Å": {"its Cl to the face's Pt": 2.4, "its Mo to the face's Pt": 2.54}, "height_of_its_Mo_above_the_undisturbed_layer's_highest_heavy_atom_Å": -3.2, "bader_charge_of_the_bound_molecule_e": -0.62, "binding_energy_eV": {"r²SCAN+rVV10": -3.69, "rev-vdW-DF2": -3.0, "optB88-vdW": -3.02, "spread": "0.69 eV (19%)"}, "vibrations": "estimated", "desorption": {"log10_prefactor_per_second_at_400_C": 18.2, "log10_rate_constant_per_second": {"r²SCAN+rVV10": [-16.7, -8.9, -4.0], "rev-vdW-DF2": [-10.0, -3.7, 0.3], "optB88-vdW": [-10.2, -3.8, 0.2], "spread": [6.7, 5.2, 4.3]}}}, "fastest_reaction_by_r²SCAN+rVV10_at_400_C": {"equation": "MoCl₅ → MoCl₄* + Cl*", "doubts": ["Some of these results are doubtful; see the notes after them."], "sort": "scission of its Mo–Cl bond", "lengths_at_its_top_Å": {"Mo–Cl, parting": 3.39}, "reaction_energy_eV": {"r²SCAN+rVV10": -3.69, "rev-vdW-DF2": -3.0, "optB88-vdW": -3.06, "spread": "0.69 eV (19%)"}, "vibrations": "from the clean face and estimated", "log10_prefactor_per_second_at_400_C": 13.2, "notes_on_the_results": {"doubts": ["By r²SCAN+rVV10 at 400 °C its product mostly falls back, so its rate rests on the assumed further step, and would be higher if that is quicker, as when its parts move apart on the metal or one of them desorbs."]}}}, "SiO₂": {"note": "These take the layer as given, though r²SCAN+rVV10 doesn't show it to stay at 250 or 400 or 550 °C.", "not_searched": ["The clean face's reaction MoCl₅ → MoCl₄* + Cl* wasn't searched here."], "whole_molecule": {"held_by": "bonding of its Mo to the face's O", "shortest_distances_Å": {"its Mo to the face's O": 2.37}, "height_of_its_Mo_above_the_undisturbed_layer's_highest_heavy_atom_Å": -2.2, "bader_charge_of_the_bound_molecule_e": -0.08, "binding_energy_eV": {"r²SCAN+rVV10": -1.16, "rev-vdW-DF2": -0.99, "optB88-vdW": -1.34, "HSE06-D3(BJ)": -1.22, "spread": "0.35 eV (30%)"}, "vibrations": "estimated", "desorption": {"log10_prefactor_per_second_at_400_C": 18.0, "log10_rate_constant_per_second": {"r²SCAN+rVV10": [7.3, 9.7, 11.2], "rev-vdW-DF2": [8.9, 10.9, 12.2], "optB88-vdW": [5.5, 8.3, 10.1], "HSE06-D3(BJ)": [6.7, 9.2, 10.8], "spread": [3.4, 2.6, 2.1]}}}, "fastest_reaction_by_r²SCAN+rVV10_at_400_C": {"equation": "O–H* + MoCl₅ → O–MoCl₄* + HCl", "sort": "exchange of its Cl with the face's O–H", "lengths_at_its_top_Å": {"O–H, parting": 1.52, "H–Cl, forming": 1.36, "Mo–O, forming": 1.9}, "vibrations": "calculated and from the clean face and estimated", "log10_prefactor_per_second_at_400_C": 13.2}, "other_reactions": [{"equation": "O–[C₅H₁₃O₂Si]* + MoCl₅ → O–MoCl₄* + [C₅H₁₃O₂Si]Cl, where the inhibitor's group is in square brackets"}]}}, "comparison": {"about": "These are calculated steps on ideal slabs, and no forecast of whether or where a film grows, even where the methods agree. A rule that we built on such steps called 22 of 50 published cases of selective deposition rightly (44%), where always saying “no selectivity” gets 25. What follows comes from the same states as the rates above. The precursor's uptake is how often an empty site gains it for at least a second. Where the bound molecule stays that long, every collision is assumed to count, less any that a calculated saddle before that state turns back. Otherwise it's the collisions times the chance of its likeliest reaction that leaves its central atom there. It has a range where a product can fall back or carry that atom off, or where the whole molecule, if it ignored its neighbours, would fill most sites but leaves within a second, as the further step that uses that state up takes a second or no time. Where r²SCAN+rVV10 has a by-product leave within that second, its calculated exit is the further step, and gives no range. By our own criterion the inhibitor stays where a lone molecule takes the layer's form within 100 s at 100 Pa, and then can't return to the gas within a second. A form that loses an H to a metal, or an acidic one to a bare metallic nitride's N or a metal's adsorbed O (whose hop to the metal is assumed), stays instead unless it's over 0.2 eV uphill in free energy, with that H adsorbed or gone as H₂ at 0.1 Pa, and always where we lack the H's energy. The layer is then taken to be complete, unless heat removes one of its molecules, or takes one over the top of a scission on a metal (other than a β hydrogen's), within a second, which may only thin it, and the precursor then has no rate. Nor has it where a form that wouldn't last crosses such a top, or loses one of two fragments other than H, sooner than it returns to the gas. Otherwise, where no form stays the surface is taken to be clean, though a few molecules may still break there, and where only another form does, whose layer wasn't calculated, the precursor has no rate. A layer is full by our own cut-off on what a further molecule gains, and a missing molecule's site is as it was before the inhibitor came. Further bonds, cross-links and reactions of a molecule's leftover ligands are left out, and only a few sorts of loss were searched. A form that has given off a by-product is assumed not to return, though on a hydroxylated oxide it might, by taking a neighbouring OH's proton.", "the_inhibitor's_fate": {"Pt(111)": {"r²SCAN+rVV10": ["thins or decomposes", "thins or decomposes", "has no known fate (its layer's energies and a lone molecule's disagree)"], "rev-vdW-DF2": ["has no known fate (its layer's energies and a lone molecule's disagree)", "doesn't stay", "doesn't stay"], "optB88-vdW": ["thins or decomposes", "doesn't stay", "doesn't stay"]}, "SiO₂": {"r²SCAN+rVV10": ["reacts too slowly to stay", "reacts too slowly to stay", "reacts too slowly to stay"], "rev-vdW-DF2": ["reacts too slowly to stay", "reacts too slowly to stay", "reacts too slowly to stay"], "optB88-vdW": ["stays", "stays", "reacts too slowly to stay"], "HSE06-D3(BJ)": ["reacts too slowly to stay", "reacts too slowly to stay", "reacts too slowly to stay"], "ωB97M-V": ["reacts too slowly to stay", "reacts too slowly to stay", "reacts too slowly to stay"]}}, "log10_of_the_precursor's_uptake_on_Pt(111)_over_that_on_SiO₂": {"without the inhibitor": {"r²SCAN+rVV10": [1.0, 1.8, 2.2], "rev-vdW-DF2": [2.0, 2.5, "0.3 to 2.8"], "optB88-vdW": [0.0, 0.2, "-2.0 to 1.0"], "spread": [2.0, 2.3, 4.2]}}, "at_400_C": {"the inhibitor": "By r²SCAN+rVV10, on Pt(111) the inhibitor thins or decomposes, and on SiO₂ it reacts too slowly to stay. On Pt(111) the layer's form lasts only if the H that it loses is carried off. On Pt(111) heat removes a better-held molecule of the layer in about 10^-7 s (C₆H₁₅O₃Si* → C₆H₁₄O₃Si + H*, +2.0 eV). What that leaves can differ from the calculated gap. On Pt(111) H₂ removes a better-held molecule of the layer in very roughly 10^-3 s (C₆H₁₅O₃Si* + H₂ → Si(nPr)(OMe)₃ + H*, +0.5 eV). What that leaves can differ from the calculated gap. On SiO₂ the inhibitor would react in about 10^3.2 s, so a longer dose or a slightly lower barrier would leave some of it. By rev-vdW-DF2 and optB88-vdW, on Pt(111) it doesn't stay. By optB88-vdW, on SiO₂ it stays.", "without the inhibitor": "By r²SCAN+rVV10, on Pt(111) the precursor binds by 3.3 eV and stays, and is assumed to be taken up at every collision, which is an upper limit, as any barrier on its way in is left out. On SiO₂ the precursor is taken up by reacting (O–H* + MoCl₅ → O–MoCl₄* + HCl), at about 10^2 s⁻¹. On SiO₂ that reaction may have an easier way than the one that is given, so the rate may be too low. Its calculated uptake is at least tenfold faster on Pt(111) by r²SCAN+rVV10 and rev-vdW-DF2, but within tenfold on the two by optB88-vdW. It's over 1 s⁻¹ on both by all 3 methods."}}, "run_times": {"about": "Measured hours of all the calculations that this pair draws on, most of which other records share. A card is a GPU.", "programs": ["dft", "dft", "PET-MAD-S 1.6.0", "dft-python", "simple-dftd3 1.7"], "r²SCAN+rVV10": {"core_hours": 3258.6}, "rev-vdW-DF2": {"core_hours": 314.66}, "optB88-vdW": {"core_hours": 319.16}, "HSE06-D3(BJ)": {"core_hours": 1.59, "card_hours": 0.29}, "ωB97M-V": {"core_hours": 0.5, "card_hours": 0.23}, "searches, and other runs": {"core_hours": 736.2, "card_hours": 0.21}}}